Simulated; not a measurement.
{"formula": "KAg3Se2", "space_group": "C2/m", "property": "Bader charges", "method": {"name": "r²SCAN, with Bader's analysis of the density", "program": "our DFT code", "known_error": "In our tests on over 100 crystals, our DFT code's and VASP's mean charges of an element differed by 0.01 e in the median, and by about 0.3 e at most, in perchlorates, where our DFT code's match a calculation with all the electrons."}, "notes": ["A Bader charge is not an oxidation state: in a salt it's usually smaller, and in an alloy it also counts how the atoms share the space.", "Our own script averages the atoms' charges, and gives any maximum of the density on a bond between two like atoms of a non-metal or metalloid to those atoms.", "The remaining notes are on the crystal's structure and ground state.", "r²SCAN puts Cu's and Ag's filled d levels too high, so such a compound's gap is typically 0.6 to 1.1 eV too narrow, and can close."], "caution": "The crystal's structure or ground state is in some doubt; see the notes after the results.", "values": {"mean_charges_e": {"K": 0.83, "Ag": 0.23, "Se": -0.76}, "mean_basin_volumes_Å3": {"K": 22.4, "Ag": 19.8, "Se": 31.7}}, "structure": {"cell": {"a": 16.548, "b": 4.363, "c": 8.874, "beta": 115.11}, "sites": [["K", "4i", 0.1347, 0, 0.0493], ["Ag", "4i", 0.0574, 0, 0.4048], ["Ag", "4i", 0.3123, 0, 0.563], ["Ag", "4i", 0.4074, 0, 0.3539], ["Se", "4i", 0.2037, 0, 0.7089], ["Se", "4i", 0.4843, 0, 0.79]], "relaxed_in": "r²SCAN", "starting_structure": "a measured one from the Crystallography Open Database"}, "ground_state": {"method": "r²SCAN", "program": "our DFT code", "energy_above_hull_meV_per_atom": 0, "magnetic_order": "none"}, "notes_on_the_results": {"notes": ["The remaining notes are on the crystal's structure and ground state.", "Learned potentials relaxed some other structures of this formula and put them higher, and DFT didn't calculate them, so one may still be lower."]}, "run_times": {"this_property": ["Our DFT code, r²SCAN single point with Bader charges (12 atoms, 144 k-points): 28 s on 4 vCPUs (AMD EPYC)."]}}